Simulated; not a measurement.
{"formula": "Ca2Cu", "space_group": "Pnma", "property": "phonon-limited electrical resistivity", "method": {"name": "Harmonic phonons and their coupling to the electrons by linear response in r²SCAN, without spin–orbit coupling, and then the Boltzmann equation, whose result our own script scales to the converged plasma energy", "program": "dft", "known_error": "In our tests it gave 0.35 to 1.6 times the measured resistivities of 37 compounds, and typically 0.85 times."}, "notes": ["The mesh of phonons stands for a supercell 12 Å wide. The electrons' smearing of 0.4 eV, with which the phonons were calculated, can hide a weak charge-density wave. For the sums over the Fermi surface, the phonons and their coupling were interpolated onto a much denser mesh.", "The resistivity that is given without an axis is the inverse of the conductivity's mean over directions, the mean free path is a mean too, and the plasma energy a root mean square.", "In our tests on 20 superconductors, λ in r²SCAN was typically 1.5 times the value inferred from experiment."], "caution": "Some of these results are doubtful; see the notes after them.", "values": {"resistivity_300K_microohm_cm": 17, "resistivity_by_axis_300K_microohm_cm": {"a": 19, "b": 15, "c": 16}, "resistivity_rise_300K_percent_per_K": 0.35, "resistivity_77K_microohm_cm": 3.2, "resistivity_of_8nm_wire_along_best_of_three_axes_300K_microohm_cm": 31, "current_weighted_mean_free_path_300K_nm": 13, "drude_lifetime_300K_fs": 24, "electronic_thermal_conductivity_by_wiedemann_franz_300K_W_per_m_K": 44, "plasma_energy_eV": 3.5, "plasma_energy_by_axis_eV": {"a": 3.3, "b": 3.6, "c": 3.5}, "root_mean_square_fermi_speed_1e6_m_per_s": 0.46, "states_of_both_spins_at_fermi_level_per_eV_per_atom": 0.66, "electron_phonon_coupling_lambda": 0.18, "transport_electron_phonon_coupling": 0.17, "phonon_energy_below_which_half_of_the_transport_coupling_lies_meV": 12, "phonon_energy_below_which_half_of_the_resistivity_at_77K_lies_meV": 10}, "structure": {"cell": {"a": 6.053, "b": 4.128, "c": 14.454}, "sites": [["Ca", "4c", 0.1326, 0.25, 0.1646], ["Ca", "4c", 0.3649, 0.25, 0.909], ["Cu", "4c", 0.3952, 0.25, 0.5152]], "relaxed_in": "r²SCAN+rVV10", "starting_structure": "a calculated one from the Materials Project"}, "ground_state": {"method": "r²SCAN+rVV10", "program": "dft", "energy_above_hull_meV_per_atom": 0, "magnetic_order": "none"}, "notes_on_the_results": {"notes": ["The values aren't for the structure given, but for the one to which it relaxes again in r²SCAN without dispersion forces, where its volume is 1.6% larger.", "The density of states is averaged over much less than 0.1 eV, and a mean over that range differs from it.", "In μΩ cm, the resistivity is 1207 times the transport coupling, λ_tr, over the square of the plasma energy in eV, times 0.98 for how fully 300 K excites the phonons, and times 0.98 for the rest: the current favours the states that scatter least, and the bands change within kT of the Fermi level. The rise with temperature and the value at 77 K are by Ziman's formula, which at 77 K lay 10 to 80% above the full Boltzmann equation in our tests.", "The wire is a square one along b, the best of three directions at right angles, whose walls scatter every electron diffusely. Wires in other directions may differ: in our two tests on cubic metals, they gave up to 7% more in NiAl, and about twice as much in ReO₃.", "The mean free path isn't scaled to the converged plasma energy, and its convergence with the mesh for the Fermi surface wasn't checked. With an eighth of the points on the mesh for the Fermi surface, the resistivity comes out 4% lower, and changes by up to 6% along single directions, and the wire's differs by 11%. That is usually mostly the coarser mesh's own error, and no error bar. The full mesh's density of states is within 3% of the converged one. The phonons' own mesh wasn't refined. At q = (0, 0, 0.5), q = (0, 0.5, 0), q = (0, 0.5, 0.5), q = (0.5, 0, 0.5), q = (0.5, 0.5, 0) and q = (0.5, 0.5, 0.5) in the reciprocal axes of the cell that is given, where a distortion would double the primitive cell, the phonons are merely interpolated, so an instability there could be missed."]}, "run_times": {"this_property": ["r²SCAN single point, 2 runs (12 atoms): 10 s (24 k-points) and 49 s (240 k-points) on 4 vCPUs (Intel Xeon 6975P-C).", "r²SCAN relaxation (12 atoms, 112 k-points, 4 steps): 15 s on 16 vCPUs (Intel Xeon).", "r²SCAN DFPT electron–phonon coupling with its ground state, Boltzmann resistivity and Eliashberg equations (12 atoms, 162 k-points, 6-point q-mesh, 3,072-point fine k- and q-mesh): 1.7 h on 60 vCPUs (AMD EPYC).", "Together these used 103 vCPU-hours."]}}